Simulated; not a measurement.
{"formula": "TlAgTe", "space_group": "Pnma", "property": "doping limits", "method": {"name": "r²SCAN+rVV10 supercells of the charged native defects, at one k-point, corrected for their size, and set against HSE06's band edges", "program": "VASP 6.6.1, with our DFT code for the band edges and the permittivity, and pydefect 0.10.1 for the correction", "known_error": "Where two crystals' limits differed by 0.75 eV or more, the one with the lower value had reached the higher measured carrier density in 26 of 26 p-type pairs, mostly against three oxides, and 36 of 47 n-type ones, and in wide gaps the limits can be too hopeful by 0.7 eV or more."}, "notes": ["The limits are from vacancies of Tl, Ag and Te; interstitial Tl, Ag and Te; the antisites Te on Ag, Te on Tl, Ag on Te, Tl on Te and Tl on Ag. Net charges are in brackets, with any spin. With its electrons paired, each is taken at its usual charges, or, if it has none, at growing charges of both signs, up to one that is too great for it, and beyond 4 only as far as its ions' full charges lead. Unpaired electrons are tried where one of those states has a level for them. A listed state needn't be the defect's stable one anywhere in the gap, and at a high charge may include carriers that the host traps beside it. The supercell has 48 atoms, and its images lie 11.7 Å apart. There, at one mean-value k-point, away from Γ, VASP relaxed 48 defect structures with PBEsol, and then, with r²SCAN+rVV10, each defect's best at each charge that it held. A relaxation stops, often at its first step in the second functional, once it is predicted to gain under 4 meV more in the first or 8 meV in the second, and that gain is counted. One that runs out of steps may have up to 50 meV left. The size correction (after Kumagai and Oba) uses a static permittivity of 30 to 44 by axis.", "A limit is the Fermi level at which the first of these native defects costs nothing, and says nothing of whether a dopant dissolves or is shallow.", "The remaining notes are on the crystal's structure and ground state.", "r²SCAN+rVV10 puts Cu's and Ag's filled d levels too high, so such a compound's gap is typically 0.6 to 1.1 eV too narrow, and can close.", "With spin–orbit coupling a gap in r²SCAN+rVV10 is usually too narrow, so it needn't be nearer the real one than the gap without."], "structure": {"cell": {"a": 8.696, "b": 4.885, "c": 7.823}, "sites": [["Tl", "4c", 0.0144, 0.25, 0.1761], ["Ag", "4c", 0.335, 0.25, 0.916], ["Te", "4c", 0.1842, 0.25, 0.6013]], "relaxed_in": "r²SCAN+rVV10", "starting_structure": "a measured one from the Crystallography Open Database"}, "values": {"host_band_gap_eV": 1.08, "p_type_limit_above_valence_band_eV": -0.36, "n_type_limit_below_conduction_band_eV": 0.48, "growth_for_these_limits": "the best for each doping", "are_only_lower_bounds": true}, "ground_state": {"method": "r²SCAN+rVV10", "program": "our DFT code", "energy_above_hull_meV_per_atom": 0, "magnetic_order": "none"}, "repeats": [{"of": "the study of doping limits", "report": ["With r²SCAN+rVV10, our DFT code recomputed the defects that set a limit in VASP, or come within 0.15 eV of that, on VASP's structures, with its own PAW files and elemental energies. The conditions of growth, the permittivity and HSE06's shift of the band edges weren't recomputed. Our DFT code's orbitals weren't examined, so VASP's runs decide which states count, and which of them move with a band edge. VASP's values are in brackets. Counted from its band edge into the gap, the p-type limit is −0.32 eV (−0.36) and the n-type limit is 0.46 eV (0.48)."], "run_times": {"this_calculation": ["Our DFT code, r²SCAN+rVV10 single point, 4 runs (1 k-point): from 46 s (47 atoms, charged cell) to 52 s (49 atoms, charged cell) on 4 vCPUs (Intel Xeon), summing to 3.3 min.", "pydefect, finite-size charge corrections, 3 runs: 2 to 3 s each on 4 vCPUs (AMD EPYC), summing to 7 s.", "Our DFT code, r²SCAN+rVV10 single point with band energies (12 atoms, 72 k-points, bands at 4 k-points): 29 s on 4 vCPUs (Intel Xeon).", "Together these used 16 vCPU-minutes."]}}], "notes_on_the_results": {"notes": ["Aligned by the mean electrostatic potential, HSE06's valence-band top lies 0.23 eV below r²SCAN+rVV10's, and its conduction-band bottom 0.03 eV above r²SCAN+rVV10's, whose gap is 0.83 eV with the supercell's settings. These values leave out spin–orbit coupling, which narrows the ground state's gap by 0.25 eV. The chemical potentials are bounded by the crystal's competing phases, calculated in our DFT code with r²SCAN+rVV10 at 0 K. Any lower form of its own formula is ignored.", "p-type limit: −0.36 eV, counted from the valence-band top into the gap, and so inside the band. Only with the Fermi level there would interstitial Ag (+) and Tl on Ag (2+) cost nothing. This is in the growth that favours p-type doping most, with chemical potentials, counted from the elements at 0 K, of −0.56 eV for Tl, −0.17 eV for Ag and 0.00 eV for Te, in equilibrium with elemental Te.", "In that growth, with the Fermi level at the valence-band top, the formation energies, in the order in which the donors would pin it, are 0.36 eV for interstitial Ag (+), 0.71 eV for Tl on Ag (2+), 1.80 eV for interstitial Tl (3+), 1.96 eV for Tl on Te (3+), 0.73 eV for Tl on Ag (+, spin 1/2), 1.47 eV for the Te vacancy (2+), 1.54 eV for interstitial Tl (2+, spin 1/2), 0.79 eV for Te on Ag (+), 0.79 eV for Te on Tl (+), 1.97 eV for Tl on Te (2+, spin 1/2), 1.31 eV for interstitial Tl (+), 1.72 eV for Ag on Te (+) and 1.93 eV for Tl on Te (+). Where a defect costs more at a greater charge, by these energies it never takes that charge with the Fermi level in the gap. Interstitial Ag (+) has 2 Te at 2.69 to 2.75 Å, 2 Ag at 2.84 to 3.06 Å and 3 Tl at 2.90 to 2.98 Å, and one Ag atom has moved 0.7 Å away from it.", "n-type limit: 0.48 eV, counted from the conduction-band bottom into the gap. With the Fermi level there, the Ag vacancy (−) costs nothing. This is in the growth that favours n-type doping most, with chemical potentials, counted from the elements at 0 K, of −0.42 eV for Tl, 0.00 eV for Ag and −0.31 eV for Te, in equilibrium with elemental Ag and solid Tl₄Ag₁₈Te₁₁ from the Materials Project.", "In that growth, with the Fermi level at the conduction-band bottom, the formation energies, in the order in which the acceptors would pin it, are −0.48 eV for the Ag vacancy (−), −0.22 eV for the Tl vacancy (−), 1.50 eV for the Te vacancy (3−, spin 1/2), 1.15 eV for the Te vacancy (2−), 1.67 eV for Tl on Te (2−, spin 1/2), 1.66 eV for Ag on Te (−) and 1.69 eV for Tl on Te (−). Where a defect costs more at a greater charge, by these energies it never takes that charge with the Fermi level in the gap. For the Te vacancy (−), interstitial Te (2−), Ag on Te (3−), Ag on Te (2−) and Tl on Te (3−) there is only a rough estimate from PBEsol, by which each would pin the Fermi level later. Around the Ag vacancy (−), its 4 nearest Te (at first 2.79 to 3.04 Å away) move by up to 0.1 Å outwards and 0.1 Å inwards, and its 2 nearest Tl (at first 3.35 Å away) move about 0.25 Å inwards.", "Te on Ag (3+), Te on Ag (2+), Te on Tl (3+), Te on Tl (2+), Ag on Te (3+) and Ag on Te (2+) are left out, since each doesn't hold that charge here, and takes electrons from the valence band or from distant atoms. Whether a defect holds a charge was tested only in PBEsol or r²SCAN, so a state that is left out might be held with the Fermi level between r²SCAN's band edge and HSE06's. The p-type limit lies beyond r²SCAN's own band edge, so such a state could pin the Fermi level sooner. Ag on Tl wasn't calculated, being neutral at the ions' usual charges. But such an added ion may take another charge, so a limit may be too hopeful. A hole or an electron in a wide orbital that is made of a band's own states is taken to move with that band's edge from r²SCAN to HSE06. The formation energies above include that change, which is 0.45 eV for interstitial Tl (3+), 0.23 eV for interstitial Tl (2+, spin 1/2), 0.45 eV for Tl on Te (3+), 0.23 eV for Tl on Te (2+, spin 1/2), 0.45 eV for Tl on Ag (2+), 0.23 eV for Tl on Ag (+, spin 1/2) and 0.03 eV for the Te vacancy (3−, spin 1/2)."]}, "run_times": {"this_property": ["Our DFT code, r²SCAN single point, 2 runs (12 atoms): 9 s (45 k-points) and 13 s (128 k-points) on 4 vCPUs (Intel Xeon 6975P-C).", "Our DFT code, r²SCAN single point with band energies, 5 runs (12 atoms, 72 k-points): from 12 s (bands at 10 k-points) to 38 s (bands at 87 k-points) on 4 vCPUs, summing to 1.9 min.", "Our DFT code, HSE06 single point with band energies (12 atoms, 54 k-points, bands at 8 k-points): 5.2 min on 16 vCPUs (AMD EPYC).", "Our DFT code, HSE06 single point (12 atoms, 54 k-points): 2.1 min on 16 vCPUs (AMD EPYC).", "Our DFT code, r²SCAN single point with band energies (12 atoms, 72 k-points, bands at 4 k-points): 17 s on 4 vCPUs (AMD EPYC).", "Our DFT code, r²SCAN DFPT Γ-point phonons, permittivity and Born charges with their ground state (12 atoms, 72 k-points, 270-point k-mesh for the density and further k-points of its own for the field's response): 3.3 min on 16 vCPUs (AMD EPYC).", "pydefect, finite-size charge corrections, 71 runs: 2 to 3 s each on 4 vCPUs, summing to 2.7 min.", "Its runs, timed or not, include those on the perfect crystal, and any on an element, but not those behind its hull of competing phases."]}}